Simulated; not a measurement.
{"formula": "FeRhCu2", "space_group": "I-4m2", "property": "magnetic moments under pressure", "method": {"name": "r²SCAN, from cells of slightly less and more volume with the shape and atoms relaxed, at 0 K", "program": "dft", "known_error": "In our tests of r²SCAN on three strongly magnetic metals, the net moment's fall with pressure was within 12% of the measured one in two of them, but three times too small in YFe₂, and in 29 crystals whose d ln m/d ln V was 1 or more, another meta-GGA found no magnetic order in half, and typically differed by a factor of two in the rest."}, "notes": ["The remaining notes are on the crystal's structure and ground state.", "r²SCAN puts the magnetic metals Cr, Fe and Co too low in energy beside many of their compounds, so one that has been made can seem unstable, most of all where that element is among its competing phases.", "r²SCAN can give a metal moments that are too large, or that the real one lacks, and can choose the wrong order."], "structure": {"cell": {"a": 3.737, "c": 7.09}, "sites": [["Fe", "2a", 0, 0, 0], ["Rh", "2c", 0, 0.5, 0.25], ["Cu", "2b", 0, 0, 0.5], ["Cu", "2d", 0, 0.5, 0.75]], "relaxed_in": "r²SCAN", "starting_structure": "a calculated one from the Alexandria database"}, "values": {"log_moment_slope_with_log_volume": 0.37, "hydrostatic_bulk_modulus_GPa": 188}, "ground_state": {"method": "r²SCAN", "program": "dft", "energy_above_hull_meV_per_atom": 89, "magnetic_order": "ferromagnetic"}, "notes_on_the_results": {"notes": ["With 2% less and more volume (steps of 0.02 in ln V), and the shape and atoms relaxed, in the same magnetic order, the pressure changes by +3.94 and −3.58 GPa, which is a bulk modulus of 188 GPa. Each 1% of volume changes a by 0.38% and c by 0.25%.", "The integral of the spin density's size, which is 1.11 μB per atom, changes by −0.75% when squeezed and by +0.71% when stretched, so d ln m/d ln V is 0.37. The net moment changes by −0.025 and +0.024 μB per formula unit."]}, "run_times": {"this_property": ["r²SCAN relaxation in a fixed cell, 5 runs (4 atoms, 4,500 k-points, spin-polarised, 1 step): 19 to 32 s each on 16 vCPUs (Intel Xeon), summing to 2.2 min."]}}